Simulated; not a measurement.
{"formula": "Sr2CaLaTe4", "space_group": "P2/m", "property": "Bader charges", "method": {"name": "r²SCAN+rVV10, with Bader's analysis of the density", "program": "our DFT code", "known_error": "In our tests on over 100 crystals, our DFT code's and VASP's mean charges of an element differed by 0.01 e in the median, and by about 0.3 e at most, in perchlorates, where our DFT code's match a calculation with all the electrons."}, "notes": ["A Bader charge is not an oxidation state: in a salt it's usually smaller, and in an alloy it also counts how the atoms share the space.", "Our own script averages the atoms' charges, and gives any maximum of the density on a bond between two like atoms of a non-metal or metalloid to those atoms.", "Electrons between the atoms, as in an electride, count as an atom's unless the density has a maximum there.", "The values leave out spin–orbit coupling."], "structure": {"cell": {"a": 7.984, "b": 4.594, "c": 8.016, "beta": 109.32}, "sites": [["Sr", "1a", 0, 0, 0], ["Sr", "1e", 0.5, 0.5, 0], ["Ca", "1f", 0, 0.5, 0.5], ["La", "1g", 0.5, 0, 0.5], ["Te", "2m", 0.2431, 0, 0.7394], ["Te", "2n", 0.2484, 0.5, 0.257]], "relaxed_in": "r²SCAN+rVV10", "starting_structure": "a calculated one from the Alexandria database"}, "values": {"mean_charges_e": {"Sr": 1.44, "Ca": 1.46, "La": 1.61, "Te": -1.49}, "mean_basin_volumes_Å3": {"Sr": 20.4, "Ca": 15.2, "La": 24.6, "Te": 49.2}}, "ground_state": {"method": "r²SCAN+rVV10", "program": "our DFT code", "energy_above_hull_meV_per_atom": 36, "magnetic_order": "none"}, "run_times": {"this_property": ["Our DFT code, r²SCAN+rVV10 single point with Bader charges (8 atoms, 336 k-points): 12 s on 16 vCPUs (AMD EPYC)."]}}